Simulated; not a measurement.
{"formula": "RbO3", "space_group": "P2_1/c", "property": "dielectric response", "method": {"name": "r²SCAN finite displacements for the vibrations and the Born charges, by forces and Berry phases, and HSE06 perturbation theory for the electronic permittivity, at 0 K, in its magnetic order", "program": "dft", "known_error": "In our tests of this method on magnetic insulators in which HSE06 gave a value, most of them with a U, the electronic permittivity was typically 5% from the measured one (12 crystals, whose mean errors reached 10%), and the static one typically 7% (15, many measured at room temperature, whose mean errors reached 21%)."}, "notes": ["Perturbation theory here doesn't take r²SCAN with spin, so the electronic permittivity is HSE06's, on the same structure.", "The indices and the reflectance, at normal incidence, hold well below the gap and above the vibrations, and the polarisability is by Clausius and Mossotti's relation. A single permittivity is a mean over directions, and the single index and the reflectance follow from the mean electronic permittivity. The principal indices are listed lowest first, and the birefringence is their spread.", "Tensors have x along a and y in the plane of a and b, and a Born tensor is that of the atom at its site's listed position, with a row for each direction of the field. An element's sites are numbered in the structure's order.", "The listed frequencies are harmonic, at Γ and transverse, with each degenerate set given once. Stability away from Γ wasn't calculated.", "The remaining notes are on the crystal's structure and ground state.", "r²SCAN can choose the wrong magnetic order, or give one to a crystal that really has none."], "caution": "The crystal's structure or ground state is in some doubt; see the notes after the results.", "values": {"static_permittivity": 5.27, "electronic_permittivity": 2.33, "ionic_permittivity": 2.94, "refractive_index": 1.53, "principal_refractive_indices": [1.422, 1.482, 1.664], "birefringence": 0.242, "reflectance_below_the_gap": 0.043, "electronic_polarisability_Å3_per_formula_unit": 5.19, "static_permittivity_tensor": [[4.54, 0, -0.29], [0, 5.37, 0], [-0.29, 0, 5.9]], "electronic_permittivity_tensor": [[2.03, 0, 0.04], [0, 2.2, 0], [0.04, 0, 2.77]], "born_charges_e": [{"site": "Rb", "mean": 1.22, "tensor": [[1.2, 0.02, 0.01], [0.04, 1.21, -0.24], [0, -0.04, 1.26]]}, {"site": "O1", "mean": -0.88, "tensor": [[-0.52, 0.1, 0.12], [-0.19, -0.87, -0.16], [-0.5, -0.63, -1.25]]}, {"site": "O2", "mean": 0.6, "tensor": [[-0.17, 0.03, 0.16], [0.01, 0.44, 0.74], [0.14, 0.88, 1.51]]}, {"site": "O3", "mean": -0.94, "tensor": [[-0.5, 0.05, -0.29], [-0.25, -0.77, 0.52], [0.37, 0.21, -1.53]]}], "infrared_active_frequencies_cm-1": [55, 64, 73, 88, 93, 99, 107, 119, 122, 141, 145, 149, 156, 168, 192, 637, 638, 874, 905, 1083, 1085], "permittivity_that_each_adds": [0.22, 0.08, 0.19, 0.4, 0.32, 0.02, 0.07, 0.54, 0.0, 0.12, 0.08, 0.11, 0.29, 0.23, 0.1, 0.01, 0.0, 0.14, 0.03, 0.0, 0.0], "other_optical_frequencies_cm-1": [44, 50, 71, 72, 74, 83, 83, 94, 94, 113, 119, 125, 137, 139, 144, 157, 168, 178, 638, 639, 874, 886, 1083, 1087], "highest_polar_longitudinal_frequency_cm-1": 1085}, "structure": {"cell": {"a": 6.426, "b": 5.964, "c": 8.756, "beta": 122.49}, "sites": [["Rb", "4e", 0.2267, 0.2443, 0.0851], ["O", "4e", 0.0955, 0.5627, 0.7901], ["O", "4e", 0.2828, 0.7057, 0.8885], ["O", "4e", 0.3201, 0.7493, 0.5525]], "relaxed_in": "r²SCAN", "starting_structure": "a calculated one from the Materials Project"}, "ground_state": {"method": "r²SCAN", "program": "dft", "energy_above_hull_meV_per_atom": 42, "magnetic_order": "antiferromagnetic"}, "notes_on_the_results": {"notes": ["Of the 2.94 that the ions add to the mean permittivity, 0.54 comes from the vibration at 119 cm⁻¹ (kinetic energy 68% O and 32% Rb), 0.40 from that at 88 cm⁻¹ (69% O and 31% Rb) and 0.32 from that at 93 cm⁻¹ (58% Rb and 42% O). The lowest vibration that adds 0.1 or more is at 55 cm⁻¹ (77% Rb and 23% O), and adds 0.22. The polar vibrations' mean frequency, weighted by what each adds and taken over inverse squares, is 99 cm⁻¹.", "The lowest optical vibration's kinetic energy is 52% Rb and 48% O, and the highest one's 100% O.", "The structure's symmetry forbids piezoelectricity.", "For comparison, the crystal was relaxed again and calculated wholly in PBEsol. Its volume there is 0.3% larger. Its gap on the k-mesh is then 0.96 eV. That gives a mean electronic permittivity of 2.59 and a static one of 5.92, with the lowest vibration at 50 cm⁻¹. That relaxation, and any run in PBEsol with phonons or Berry phases, count in this record's times, but not in its values.", "The remaining notes are on the crystal's structure and ground state.", "Where a spin is spread over several atoms, as here, the gap in r²SCAN was typically about half of HSE06's in our tests."]}, "run_times": {"this_property": ["r²SCAN finite-difference Γ-point phonons with their ground state (16 atoms, 54 k-points, spin-polarised): 4.8 min on 16 vCPUs (AMD EPYC).", "r²SCAN single point with Berry-phase polarisation, 25 runs (16 atoms, 100 k-points, spin-polarised): 10 to 24 s each on 16 vCPUs (AMD EPYC), summing to 7.0 min.", "HSE06 single point (16 atoms, 18 k-points, spin-polarised): 28 s on 16 vCPUs (AMD EPYC).", "HSE06 DFPT permittivity and Born charges with their ground state (16 atoms, 18 k-points, further k-points of its own for the field's response, spin-polarised): 2.6 min on 32 vCPUs (AMD EPYC).", "PBEsol single point (16 atoms, 36 k-points, spin-polarised): 16 s on 4 vCPUs (AMD EPYC).", "PBEsol single point (16 atoms, 150 k-points, spin-polarised): 13 s on 16 vCPUs (AMD EPYC).", "PBEsol relaxation (16 atoms, 60 k-points, spin-polarised, 7 steps): 16 s on 16 vCPUs (AMD EPYC).", "PBEsol single point with band energies, 2 runs (16 atoms, 150 k-points, spin-polarised): 14 s (bands at 30 k-points) and 30 s (bands at 162 k-points) on 16 vCPUs (AMD EPYC).", "PBEsol DFPT Γ-point phonons, permittivity and Born charges with their ground state (16 atoms, 90 k-points, further k-points of its own for the field's response, spin-polarised): 96 s on 16 vCPUs (AMD EPYC).", "Together these used 5.5 vCPU-hours."]}}